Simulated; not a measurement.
{"formula": "Tl2HfSe3", "space_group": "P2_1/m", "property": "point defect", "of": {"defect": "F on Se's site", "site": ["Se", "2e", 0.1307, 0.25, 0.69]}, "method": {"name": "r²SCAN+rVV10 supercell at one k-point, searched from several starting structures in PBEsol, corrected for its size, and set against HSE06's band edges", "program": "VASP 6.6.1, with our DFT code for the band edges and the permittivity, and pydefect 0.10.1 for the correction"}, "notes": ["Charges from +1 to −1 were calculated, in a supercell of 48 atoms whose images lie 11.3 Å apart. There, at one mean-value k-point, away from Γ, VASP relaxed 14 defect structures with PBEsol, and then, with r²SCAN+rVV10, the best at each charge that the defect held. A relaxation stops, often at its first step in the second functional, once it is predicted to gain under 4 meV more in the first or 8 meV in the second, and that gain is counted. One that runs out of steps may have up to 50 meV left. The size correction (after Kumagai and Oba) uses a static permittivity of 21 to 29 by axis. Of three sites it is on the one that is lowest at a charge of +1, by 0.40 and 0.61 eV in PBEsol. Its other charges were started only there, and on another site its levels may differ.", "Only the nearest neighbours are listed, so longer bonds may be left out.", "The remaining notes are on the crystal's structure and ground state.", "Without spin–orbit coupling, a narrow gap in r²SCAN+rVV10 of a compound of Sb, Te, Hg or Tl can be too wide as well as too narrow.", "With spin–orbit coupling a gap in r²SCAN+rVV10 is usually too narrow, so it needn't be nearer the real one than the gap without."], "caution": "Some of these results are doubtful; see the notes after them.", "values": {"host_band_gap_eV": 1.02, "stable_charges": [1, 0], "transition_levels": [{"charges": "+1/0", "above_valence_band_eV": 1.01, "below_conduction_band_eV": 0.01, "kind": "shallow donor"}], "formation_energy_with_fermi_level_at_valence_band_top_eV": {"+1": -0.06, "0": 0.95}, "formation_energy_with_fermi_level_in_mid_gap_eV": 0.45, "growth_for_these_energies": {"favours_the_defect": "most", "chemical_potentials_from_elements_at_0_K_eV": {"F": -4.75, "Se": -1.53}, "in_equilibrium_with": ["elemental Tl", "solid HfSe₂ from the Materials Project", "solid HfF₄ (structure by analogy)"]}}, "structure": {"cell": {"a": 8.146, "b": 3.882, "c": 10.623, "beta": 97.39}, "sites": [["Tl", "2e", 0.0639, 0.25, 0.1587], ["Tl", "2e", 0.7504, 0.25, 0.5038], ["Hf", "2e", 0.4101, 0.25, 0.8345], ["Se", "2e", 0.1307, 0.25, 0.69], ["Se", "2e", 0.4526, 0.25, 0.2891], ["Se", "2e", 0.6913, 0.25, 0.0139]], "relaxed_in": "r²SCAN+rVV10", "starting_structure": "a measured one from the Crystallography Open Database"}, "ground_state": {"method": "r²SCAN+rVV10", "program": "our DFT code", "energy_above_hull_meV_per_atom": 0, "magnetic_order": "none"}, "notes_on_the_results": {"notes": ["Aligned by the mean electrostatic potential, HSE06's valence-band top lies 0.08 eV below r²SCAN+rVV10's, and its conduction-band bottom 0.20 eV above r²SCAN+rVV10's, whose gap is 0.75 eV with the supercell's settings. These values leave out spin–orbit coupling, which narrows the ground state's gap by 0.13 eV. Unless it is said below, a deep level stays put while those edges move, so its depth changes by that edge's shift.", "The level (+1/0) is shallow: no deeper state of its electron was found by a search that began in PBEsol, and a hydrogen-like model with a calculated band mass of 0.57 free-electron masses binds it by roughly 0.012 eV.", "At a charge of +1, it has 1 Hf at 1.97 Å and 2 Tl at 2.94 Å, where Se had 1 Hf at 2.58 Å and 4 Tl at 3.08 Å (of which 2 Tl are now 3.33 to 3.42 Å away), and lies 0.7 Å off the site.", "At a charge of −1 the extra electrons spread widely from each of the search's usual starting structures that settled in PBEsol, whose conduction band lies too low. A DX centre isn't ruled out.", "F₂ is taken as no richer than at 1000 K and 1 bar, and all else is at 0 K. With the Fermi level less than 0.06 eV above the valence-band top its energy is below zero, so it would form until it had pushed the Fermi level back."], "on_the_method": {"known_error": "Twenty donors' levels were 0.15 eV from measured ones on average, but the seven deeper than 0.1 eV were 0.4 off and the worst 1.4; formation energies were 0.5 eV off for Schottky and Frenkel pairs, nearly all in halides, and a like calculation of neutral oxygen vacancies was 0.8 eV off."}}, "run_times": {"this_property": ["Our DFT code, r²SCAN single point, 2 runs (12 atoms): 16 s (30 k-points) and 35 s (120 k-points) on 4 vCPUs (AMD EPYC).", "Our DFT code, r²SCAN single point with band energies (12 atoms, 72 k-points, bands at 137 k-points): 18 s on 16 vCPUs (AMD EPYC).", "Our DFT code, r²SCAN single point with band energies (12 atoms, 72 k-points, bands at 28 k-points): 30 s on 4 vCPUs (AMD EPYC).", "Our DFT code, HSE06 single point with band energies (12 atoms, 48 k-points, bands at 1 k-point): 3.3 min on 16 vCPUs (AMD EPYC).", "Our DFT code, r²SCAN single point with band energies (12 atoms, 70 k-points, bands at 4 k-points): 19 s on 4 vCPUs (AMD EPYC).", "Our DFT code, r²SCAN DFPT Γ-point phonons, permittivity and Born charges with their ground state (12 atoms, 72 k-points, 270-point k-mesh for the density and further k-points of its own for the field's response): 11 s on one H100 GPU.", "pydefect, finite-size charge corrections, 12 runs: 2 s each on 4 vCPUs (AMD EPYC), summing to 24 s.", "Its runs, timed or not, include those on the perfect crystal, and any on an element, but not those behind its hull of competing phases."]}}